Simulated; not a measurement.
{"formula": "Ir2HfAl", "space_group": "I4/mmm", "property": "phonon-limited electrical resistivity", "method": {"name": "Harmonic phonons and their coupling to the electrons by linear response in PBEsol, with spin–orbit coupling, and then the Boltzmann equation, whose result our own script scales to the converged plasma energy", "program": "dft", "known_error": "In our tests on 16 heavy metals it gave 0.6 to 1.3 times the measured resistivities, and typically 0.85 times."}, "notes": ["The mesh of phonons stands for a supercell 13 Å wide. The electrons' smearing of 0.4 eV, with which the phonons were calculated, can hide a weak charge-density wave. For the sums over the Fermi surface, the phonons and their coupling were interpolated onto a much denser mesh.", "The resistivity that is given without an axis is the inverse of the conductivity's mean over directions, the mean free path is a mean too, and the plasma energy a root mean square.", "In our tests on 19 superconductors, which were without spin–orbit coupling, λ in PBEsol missed the value inferred from experiment by a factor of 1.4 on average.", "It's in PBEsol since we don't run r²SCAN's linear response with spin–orbit coupling."], "caution": "Some of these results are doubtful; see the notes after them.", "values": {"resistivity_300K_microohm_cm": 12, "resistivity_by_axis_300K_microohm_cm": {"a": 110, "c": 4.4}, "resistivity_rise_300K_percent_per_K": 0.35, "resistivity_77K_microohm_cm": 2.4, "resistivity_of_8nm_wire_along_best_of_three_axes_300K_microohm_cm": 7.0, "current_weighted_mean_free_path_300K_nm": 15, "drude_lifetime_300K_fs": 15, "electronic_thermal_conductivity_by_wiedemann_franz_300K_W_per_m_K": 60, "plasma_energy_eV": 5.1, "plasma_energy_by_axis_eV": {"a": 1.4, "c": 8.6}, "root_mean_square_fermi_speed_1e6_m_per_s": 0.85, "states_of_both_spins_at_fermi_level_per_eV_per_atom": 0.21, "electron_phonon_coupling_lambda": 0.24, "transport_electron_phonon_coupling": 0.29, "phonon_energy_below_which_half_of_the_transport_coupling_lies_meV": 10, "phonon_energy_below_which_half_of_the_resistivity_at_77K_lies_meV": 8.1}, "structure": {"cell": {"a": 4.226, "c": 6.963}, "sites": [["Ir", "4d", 0, 0.5, 0.25], ["Hf", "2a", 0, 0, 0], ["Al", "2b", 0, 0, 0.5]], "relaxed_in": "r²SCAN", "starting_structure": "a calculated one from the Open Quantum Materials Database"}, "ground_state": {"method": "r²SCAN", "program": "dft", "energy_above_hull_meV_per_atom": 0, "magnetic_order": "none"}, "notes_on_the_results": {"notes": ["The values aren't for the structure given, but for the one to which it relaxes again in PBEsol without spin–orbit coupling, where its volume is 1.1% smaller.", "In μΩ cm, the resistivity is 1207 times the transport coupling, λ_tr, over the square of the plasma energy in eV, times 0.97 for how fully 300 K excites the phonons, and times 0.92 for the rest: the current favours the states that scatter least, and the bands change within kT of the Fermi level. The rise with temperature and the value at 77 K are by Ziman's formula, which at 77 K lay 10 to 80% above the full Boltzmann equation in our tests.", "The wire is a square one along c, the best of three directions at right angles, whose walls scatter every electron diffusely. Wires in other directions may differ: in our two tests on cubic metals, they gave up to 7% more in NiAl, and about twice as much in ReO₃.", "The mean free path isn't scaled to the converged plasma energy, and its convergence with the mesh for the Fermi surface wasn't checked. With an eighth of the points on the mesh for the Fermi surface, the resistivity comes out 2% lower, and changes by up to 2% along single directions, and the wire's differs by 2%. The full mesh's density of states is within 3% of the converged one. The phonons' own mesh wasn't refined. The phonons were calculated directly at none of the wavevectors that would double the primitive cell, so an instability there could be missed."]}, "run_times": {"this_property": ["PBEsol single point (4 atoms, 144 k-points): 4 s on 4 vCPUs (Intel Xeon).", "PBEsol relaxation, 2 runs (4 atoms): 9 s (600 k-points, 5 steps) and 20 s (3,456 k-points, 4 steps) on 4 vCPUs (Intel Xeon).", "PBEsol+SOC DFPT electron–phonon coupling with its ground state, Boltzmann resistivity and Eliashberg equations (4 atoms, 9×9×9 k-mesh, 3×3×3 q-mesh, 20×20×20 fine k- and q-mesh): 56 min on 60 vCPUs (Intel Xeon).", "Together these used 56 vCPU-hours."]}}